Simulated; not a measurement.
{"formula": "CaLaBi6", "space_group": "P4/mmm", "property": "surface energy and work function", "of": {"face": "(0 0 1)", "termination": "half a plane of CaBi, with 2 Bi at 2.47 Å beneath it as cut"}, "method": {"name": "r²SCAN+rVV10 on a slab", "program": "dft", "known_error": "In our r²SCAN tests, work functions were 0.2 eV too low on average and up to 0.7 (37 faces of 16 crystals), and five elements' mean surface energies within 21% of measurement; compounds' are untested."}, "notes": ["The surface stress is rough: in our test on one face of a metal, it went from 0.8 to 1.9 N/m with the mesh and the thickness.", "The cut leaves half of one plane on each side, and a face that ends in a whole plane can have very different values.", "The cut breaks 24.7 Ca–Bi (3.49 Å) and 16.5 Bi–Bi (3.49 Å) bonds per nm², for the two new faces together.", "The slab is bare and stoichiometric. A learned potential (PET-OMat) chose its cut and starting positions, from which r²SCAN+rVV10 relaxed it. A reconstruction may have been missed, and no other thickness was tried.", "The values leave out spin–orbit coupling."], "structure": {"cell": {"a": 4.929, "c": 10.043}, "sites": [["Ca", "1a", 0, 0, 0], ["La", "1b", 0, 0, 0.5], ["Bi", "1c", 0.5, 0.5, 0], ["Bi", "1d", 0.5, 0.5, 0.5], ["Bi", "4i", 0, 0.5, 0.2458]], "relaxed_in": "r²SCAN+rVV10", "starting_structure": "a calculated one from the Alexandria database", "slab": {"atoms": 32, "thickness_A": 20.1, "surface_cell": {"a": 4.93, "b": 9.86, "gamma": 90.0}}}, "values": {"surface_energy_J_per_m2": 0.69, "work_function_eV": 3.24, "tensile_surface_stress_averaged_over_directions_N_per_m": 0.3, "outer_atoms_move_out_from_slab_middle_A": {"Ca": -0.65, "Bi": -0.36}}, "ground_state": {"method": "r²SCAN+rVV10", "program": "dft", "energy_above_hull_meV_per_atom": 39, "magnetic_order": "none"}, "notes_on_the_results": {"notes": ["Another cut of this face gives 0.64 J/m², as the mean of its two sides.", "Another cut of this face gives 0.63 J/m², as the mean of its two sides.", "The remaining notes are on the crystal's structure and ground state.", "Spin–orbit coupling takes the ground state's density of states at the Fermi level from 0.48 to 0.60 per eV per atom."]}, "run_times": {"this_property": ["The learned potential PET-OMat, first guess at the structure, which DFT may not use (8 atoms): 8 s on 4 vCPUs (AMD EPYC).", "The learned potential PET-OMat, screening and relaxations of candidate slabs, 3 runs (at most 112 atoms): from 25 s (1 face) to 2.9 min (13 faces) on 16 vCPUs (AMD EPYC), summing to 3.8 min.", "r²SCAN+rVV10 relaxation in a fixed cell, 6 runs (cell with vacuum): from 21 s (16 atoms, 64 k-points, 4 steps) to 2.8 min (32 atoms, 36 k-points, 6 steps) on 16 vCPUs, summing to 7.8 min.", "r²SCAN+rVV10 single point, 11 runs: from 9 s (8 atoms, 847 k-points) to 65 s (32 atoms, 40 k-points, cell with vacuum) on 16 vCPUs, summing to 6.6 min.", "Together these used 4.9 vCPU-hours.", "These runs were for 6 cuts of its faces together."]}}